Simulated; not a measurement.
{"formula": "Mn3Pt", "space_group": "Pmmn", "property": "plasma frequency and Fermi velocity", "method": {"name": "r²SCAN", "program": "The DFT code and BoltzTraP2 26.3.1", "known_error": "In our tests on 28 metals, its plasma frequencies missed the measured ones by 13% in the median and were mostly too high, most of all in the magnets Fe and FeSn, at 1.7 and 2.6 times the measured."}, "notes": ["BoltzTraP2 interpolated the bands from 166 irreducible k-points. The sums over the Fermi surface are at 300 K, without spin–orbit coupling. The plasma frequency is Drude's, unscreened. All electrons are taken to have one mean free path λ, which isn't calculated. Correlations that make electrons heavier are left out.", "These are the figures of the magnetic order that is given, and can change much with that order.", "The remaining notes are on the crystal's structure and ground state.", "r²SCAN can give a metal moments that are too large, or that the real one lacks, and can choose the wrong order.", "r²SCAN's large moments on Mn made several metals' volumes over 5% too large in our tests."], "caution": "The crystal's structure or ground state is in some doubt; see the notes after the results.", "values": {"plasma_frequency_eV": 3.04, "rms_fermi_velocity_1e5_m_per_s": 4.14, "resistivity_times_mean_free_path_1e-16_ohm_m2": 23.2, "lowest_plasma_frequency_eV": 1.94, "highest_plasma_frequency_eV": 4.48, "resistivity_times_mean_free_path_along_best_axis_1e-16_ohm_m2": 10.7, "resistivity_times_mean_free_path_along_worst_axis_1e-16_ohm_m2": 58.9}, "structure": {"origin_choice": 2, "cell": {"a": 3.805, "b": 7.62, "c": 4.027}, "sites": [["Mn", "2a", 0.25, 0.25, 0.2276], ["Mn", "4e", 0.25, 0.5012, 0.7369], ["Pt", "2b", 0.25, 0.75, 0.2546]], "relaxed_in": "r²SCAN", "starting_structure": "a calculated one from the Alexandria database"}, "ground_state": {"method": "r²SCAN", "program": "dft", "energy_above_hull_meV_per_atom": 0, "magnetic_order": "antiferromagnetic"}, "notes_on_the_results": {"notes": ["The plasma frequency is 4.48 eV along a, 1.97 along c and 1.94 along b, with a root mean square of 3.04. On their own k-mesh, these sums have 0.30 states per eV and atom at the Fermi level.", "The resistivity times λ is 10.7 × 10⁻¹⁶ Ω m² along a, 53.5 along b and 58.9 along c, with a harmonic mean of 23.2.", "The remaining notes are on the crystal's structure and ground state.", "The crystal's relaxation moved far from the starting structure."]}, "run_times": {"this_property": ["r²SCAN single point with band energies, 3 runs (16 atoms, 336 k-points, spin-polarised): from 27 s (bands at 66 k-points) to 55 s (bands at 320 k-points) on 16 vCPUs (AMD EPYC), summing to 2.0 min.", "BoltzTraP2, band interpolation and Boltzmann transport, 2 runs (16 atoms, 16 bands): 4 s (66 irreducible k-points) and 4 s (166 irreducible k-points) on 4 vCPUs (AMD EPYC).", "Together these used 32 vCPU-minutes."]}}